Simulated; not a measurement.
{"formula": "MgCo6SbAs3", "space_group": "P-6m2", "property": "magnetic ground state among collinear orders", "method": {"name": "r²SCAN", "program": "dft", "known_error": "On metals of V to Ni other than oxides and halides in our tests, it told rightly whether a magnet has a net moment or is an antiferromagnet in 82 of 96, made strong magnets' net moments 14% too large on average, and gave moments to 13 of 22 that have no magnetic order. Its competing phases and elements may have used any of our builds. Put on one zero, their energies agreed within 0.13 meV per atom in nine of ten, but about one magnetic run in fifty ended in another state."}, "notes": ["The moments are spins alone, and a site's is that within a sphere whose radius is about 0.4 of its atom's shortest bond.", "A label such as Co1 counts that element's sites, in the structure's order.", "The values with spin–orbit coupling rest on a further run, with no atom moved and the spins started along c. All the others leave it out.", "r²SCAN puts the magnetic metals Cr, Fe and Co too low in energy beside many of their compounds, so one that has been made can seem unstable, most of all where that element is among its competing phases.", "Plain r²SCAN's moments in the antiferromagnetic metals that we tested were about right where the measured ones are large, but 1 to 2 μB too high where those are about 2 μB or less. Plain r²SCAN also gives moments, small or large, to many metals that have no magnetic order."], "caution": "Some of these results are doubtful; see the notes after them.", "structure": {"cell": {"a": 6.98, "c": 3.589}, "sites": [["Mg", "1a", 0, 0, 0], ["Co", "3j", 0.5429, 0.4571, 0], ["Co", "3k", 0.1932, 0.8068, 0.5], ["Sb", "1c", "1/3", "2/3", 0], ["As", "3k", 0.8183, 0.1817, 0.5]], "relaxed_in": "r²SCAN", "starting_structure": "a calculated one from the Open Quantum Materials Database"}, "values": {"magnetic_order": "antiferromagnetic", "kind_of_order_is_decided_in_this_method": false, "net_moment_μB_per_formula_unit": 0.0, "site_moments_μB": {"Co1": [1.17, -1.17], "Co2": [0.7, -0.7, 0.56, -0.56], "As": [0.03, -0.03, 0.0]}, "with_spin_orbit": {"sizes_of_spin_moments_μB": {"Co": {"from": 0.56, "to": 1.17}}}, "without_it_on_the_same_k_points": {"sizes_of_spin_moments_μB": {"Co": {"from": 0.57, "to": 1.17}}}, "list_of_orders": [{"order": "the ground state's order (spins opposed in 2/3 of the Co1–Co1 pairs at 2.55 Å, none of the Co1–Co2 pairs at 2.88 Å and 4/9 of the Co1–Co1 pairs at 4.41 Å)", "energy_meV_per_magnetic_atom": -0.6}, {"order": "parallel spins", "energy_meV_per_magnetic_atom": 0}, {"order": "spins opposed in none of the Co1–Co1 pairs at 2.55 Å, half of the Co1–Co2 pairs at 2.88 Å and 8/9 of the Co1–Co1 pairs at 4.41 Å", "energy_meV_per_magnetic_atom": 6.1}]}, "ground_state": {"method": "r²SCAN", "program": "dft", "energy_above_hull_meV_per_atom": 163}, "notes_on_the_results": {"notes": ["By their coarse meshes of k-points, the list's energies can be several meV off.", "The magnetic order is undecided, since the lowest states are too close to rank with confidence. One of them has a net moment of 4.6 μB per formula unit, and the values are for another. Spins are opposed in 2/3 of the Co1–Co1 pairs at 2.59 Å and in none of the Co1–Co2 pairs at 2.87 Å. The spins form (100) layers 1.7 to 2.3 Å apart, three up and three down.", "This is the lowest state found from 17 collinear starts. The list's distances and energies, per Co, are from rougher runs with fewer k-points, on the structure relaxed from parallel spins. With the two compared states relaxed and with the full k-points, this state lies 3.6 meV per Co below parallel spins. The list leaves out further states, from +13.9 up.", "In its magnetic order, a distortion shifts atoms by up to 0.02 Å, which is averaged out in the structure that is given."]}}